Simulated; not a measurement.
{"formula": "CuV4Se8", "space_group": "F-43m", "property": "electric field gradients and quadrupole couplings", "method": {"name": "r²SCAN", "program": "dft", "known_error": "In our tests on 74 crystals, none a known magnet or with a U, 83 quadrupole couplings lay typically 10% from the measured ones, but small ones can be far off, and in four salts with nearly degenerate d orbitals Fe's Mössbauer splittings were mostly 1.6 to 3 times too large."}, "notes": ["The gradients are for atoms at rest. Vzz is the tensor's principal value of largest size. A coupling is the size of eQVzz/h, for the isotope's tabulated quadrupole moment Q (Stone, IAEA, INDC(NDS)-0833, 2021). A site's number counts its element's sites in the structure's order.", "The gradients are those of the magnetic state, whose order, uneven filling of the orbitals or slight distortion can give a site a gradient or an asymmetry that the structure's symmetry forbids. Where it makes a site's atoms differ, the largest is given. An NQR line leaves out the hyperfine field of that order, which would split it.", "The remaining notes are on the crystal's structure and ground state.", "Without a U, r²SCAN can turn an insulating sulfide or selenide with moments into a metal, as r²SCAN did GaV₄S₈ in our tests, though most such metals had no gap in HSE06 either.", "r²SCAN can give a metal moments that are too large, or that the real one lacks, and can choose the wrong order."], "caution": "Some of these results are doubtful; see the notes after them.", "values": {"sites": {"Cu": {"Vzz_1e21_V_per_m2": 0.0}, "V": {"Vzz_1e21_V_per_m2": 0.11, "asymmetry": 0.0, "Vzz_axis": "along ⟨111⟩", "isotope": "51V", "quadrupole_coupling_size_MHz": 0.142, "highest_NQR_line_MHz": 0.03}, "Se1": {"Vzz_1e21_V_per_m2": 3.67, "asymmetry": 0.0}, "Se2": {"Vzz_1e21_V_per_m2": -6.67, "asymmetry": 0.0}}}, "structure": {"cell": {"a": 10.181}, "sites": [["Cu", "4a", 0, 0, 0], ["V", "16e", 0.3892, 0.3892, 0.3892], ["Se", "16e", 0.1342, 0.1342, 0.1342], ["Se", "16e", 0.6285, 0.6285, 0.6285]], "relaxed_in": "r²SCAN", "starting_structure": "a calculated one from the Alexandria database"}, "ground_state": {"method": "r²SCAN", "program": "dft", "energy_above_hull_meV_per_atom": 9, "magnetic_order": "ferromagnetic"}, "notes_on_the_results": {"notes": ["At V, a coarser mesh of k-points changes the gradient by 14%.", "Among the atoms of V, Vzz lies along 4 different directions.", "By Löwdin's projections, V's d orbitals hold 3.73 electrons, and dxy + dx²−y² − (dxz + dyz)/2 − dz² is −0.03, with z along the axis of Vzz. These counts move charge from anions to cations, so they compare only between sites with like neighbours, and to about 0.03 electron. A positive imbalance makes Vzz more positive, but uneven p orbitals, which aren't counted, often outweigh it.", "At Se1 and Se2, a coarser mesh of k-points may change the gradient by up to a quarter, or by 0.04 × 10²¹ V/m² where it is small."]}, "run_times": {"this_property": ["r²SCAN single point with electric field gradients (13 atoms, 9×9×9 k-mesh, spin-polarised): 44 s on 16 vCPUs (AMD EPYC).", "r²SCAN single point with electric field gradients (13 atoms, 7×7×7 k-mesh, spin-polarised): 96 s on 4 vCPUs (AMD EPYC).", "r²SCAN single point (13 atoms, 8×8×8 k-mesh, spin-polarised): 43 s on 16 vCPUs (AMD EPYC).", "Together these used 30 vCPU-minutes."]}}